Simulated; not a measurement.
{"formula": "TaRuP", "space_group": "Pnma", "property": "shifts of the vibrations at Γ with pressure", "method": {"name": "harmonic modes at Γ, from force constants by perturbation theory in r²SCAN, in cells with 2% less and more volume, with the shape and atoms relaxed", "program": "The DFT code, with our own scripts for the modes and their slopes", "known_error": "In our only test on a metal, Sb, the slope was nearly twice the measured one, while in 14 insulators without moments, half of 62 measured slopes, all under 10 cm⁻¹ per GPa, were met within 0.4."}, "notes": ["A Grüneisen parameter is −d ln ν/d ln V, and a slope is that times the frequency over the bulk modulus, both at zero pressure and 0 K.", "In our tests, two codes' Grüneisen parameters differed by up to 0.15 for lines above 170 cm⁻¹, and mostly by up to 0.4 for those from 90 to 150, and none under 90 was compared. For a line near 90 cm⁻¹ that pressure softens fast, they were −5.9 and −4.4.", "In our tests on 20 non-magnetic metals in r²SCAN, 1.5 times the k-points along each axis changed the highest line's Grüneisen parameter by 3% or less in 18, and by 10 and 14% in the other two.", "The k-points can move a metal's low modes far: in our tests a denser mesh raised one by half in one metal, and made a large imaginary one real in another.", "The values leave out spin–orbit coupling."], "caution": "Some of these results are doubtful; see the notes after them.", "structure": {"cell": {"a": 6.301, "b": 3.71, "c": 7.162}, "sites": [["Ta", "4c", 0.0244, 0.25, 0.1718], ["Ru", "4c", 0.1451, 0.25, 0.5636], ["P", "4c", 0.2677, 0.25, 0.8753]], "relaxed_in": "r²SCAN", "starting_structure": "a calculated one from the Materials Project"}, "values": {"highest_mode_slope_cm-1_per_GPa": 2.6, "highest_mode_gruneisen_parameter": 1.72, "least_gruneisen_parameter_of_modes_from_50_cm-1": 1.72, "modes": [{"frequency_cm-1": 85, "symmetry": "Au", "allowed_in": "neither Raman nor infrared", "gruneisen_parameter": 4.6, "slope_cm-1_per_GPa": 1.4, "kinetic_energy_and_motion": "Ta 71%, Ru 26%"}, {"frequency_cm-1": 108, "symmetry": "B1g", "allowed_in": "Raman", "gruneisen_parameter": 2.9, "slope_cm-1_per_GPa": 1.1, "kinetic_energy_and_motion": "Ta 97%"}, {"frequency_cm-1": 111, "symmetry": "B3g", "allowed_in": "Raman", "gruneisen_parameter": 3.5, "slope_cm-1_per_GPa": 1.4, "kinetic_energy_and_motion": "Ta 99%"}, {"frequency_cm-1": 115, "symmetry": "B3u", "allowed_in": "infrared", "gruneisen_parameter": 2.4, "slope_cm-1_per_GPa": 1.0, "kinetic_energy_and_motion": "Ta 84%, Ru 16%"}, {"frequency_cm-1": 118, "symmetry": "B1u", "allowed_in": "infrared", "gruneisen_parameter": 2.2, "slope_cm-1_per_GPa": 0.9, "kinetic_energy_and_motion": "Ta 74%, Ru 22%"}, {"frequency_cm-1": 125, "symmetry": "Au", "allowed_in": "neither Raman nor infrared", "gruneisen_parameter": 2.4, "slope_cm-1_per_GPa": 1.1, "kinetic_energy_and_motion": "Ru 64%, Ta 29%"}, {"frequency_cm-1": 127, "symmetry": "B2g", "allowed_in": "Raman", "gruneisen_parameter": 2.4, "slope_cm-1_per_GPa": 1.1, "kinetic_energy_and_motion": "Ta 83%"}, {"frequency_cm-1": 133, "symmetry": "Ag", "allowed_in": "Raman", "gruneisen_parameter": 2.0, "slope_cm-1_per_GPa": 0.9, "kinetic_energy_and_motion": "Ta 95%"}, {"frequency_cm-1": 144, "symmetry": "Ag", "allowed_in": "Raman", "gruneisen_parameter": 1.9, "slope_cm-1_per_GPa": 1.0, "kinetic_energy_and_motion": "Ta 92%"}, {"frequency_cm-1": 145, "symmetry": "B2u", "allowed_in": "infrared", "gruneisen_parameter": 3.2, "slope_cm-1_per_GPa": 1.6, "kinetic_energy_and_motion": "Ru 58%, Ta 40%"}, {"frequency_cm-1": 154, "symmetry": "B2g", "allowed_in": "Raman", "gruneisen_parameter": 2.3, "slope_cm-1_per_GPa": 1.2, "kinetic_energy_and_motion": "Ta 94%"}, {"frequency_cm-1": 170, "symmetry": "Ag", "allowed_in": "Raman", "gruneisen_parameter": 2.24, "slope_cm-1_per_GPa": 1.3, "kinetic_energy_and_motion": "Ru 92%"}, {"frequency_cm-1": 179, "symmetry": "B3u", "allowed_in": "infrared", "gruneisen_parameter": 2.24, "slope_cm-1_per_GPa": 1.4, "kinetic_energy_and_motion": "Ru 69%, Ta 28%"}, {"frequency_cm-1": 180, "symmetry": "B1u", "allowed_in": "infrared", "gruneisen_parameter": 2.35, "slope_cm-1_per_GPa": 1.5, "kinetic_energy_and_motion": "Ru 58%, Ta 39%"}, {"frequency_cm-1": 187, "symmetry": "B2g", "allowed_in": "Raman", "gruneisen_parameter": 2.77, "slope_cm-1_per_GPa": 1.8, "kinetic_energy_and_motion": "Ru 80%, Ta 19%"}, {"frequency_cm-1": 189, "symmetry": "B1u", "allowed_in": "infrared", "gruneisen_parameter": 2.27, "slope_cm-1_per_GPa": 1.5, "kinetic_energy_and_motion": "Ru 75%, Ta 24%"}, {"frequency_cm-1": 193, "symmetry": "B1g", "allowed_in": "Raman", "gruneisen_parameter": 2.08, "slope_cm-1_per_GPa": 1.4, "kinetic_energy_and_motion": "Ru 87%"}, {"frequency_cm-1": 199, "symmetry": "B3g", "allowed_in": "Raman", "gruneisen_parameter": 2.07, "slope_cm-1_per_GPa": 1.4, "kinetic_energy_and_motion": "Ru 87%"}, {"frequency_cm-1": 200, "symmetry": "B3u", "allowed_in": "infrared", "gruneisen_parameter": 2.49, "slope_cm-1_per_GPa": 1.8, "kinetic_energy_and_motion": "Ru 74%, Ta 25%"}, {"frequency_cm-1": 237, "symmetry": "Ag", "allowed_in": "Raman", "gruneisen_parameter": 1.79, "slope_cm-1_per_GPa": 1.5, "kinetic_energy_and_motion": "Ru 93%"}, {"frequency_cm-1": 247, "symmetry": "B2g", "allowed_in": "Raman", "gruneisen_parameter": 1.88, "slope_cm-1_per_GPa": 1.6, "kinetic_energy_and_motion": "Ru 93%"}, {"frequency_cm-1": 328, "symmetry": "B3u", "allowed_in": "infrared", "gruneisen_parameter": 2.02, "slope_cm-1_per_GPa": 2.3, "kinetic_energy_and_motion": "P 90%; stretches Ru–P"}, {"frequency_cm-1": 335, "symmetry": "Ag", "allowed_in": "Raman", "gruneisen_parameter": 1.96, "slope_cm-1_per_GPa": 2.3, "kinetic_energy_and_motion": "P 91%"}, {"frequency_cm-1": 356, "symmetry": "B2g", "allowed_in": "Raman", "gruneisen_parameter": 1.84, "slope_cm-1_per_GPa": 2.3, "kinetic_energy_and_motion": "P 94%; stretches Ru–P"}, {"frequency_cm-1": 367, "symmetry": "B1u", "allowed_in": "infrared", "gruneisen_parameter": 1.74, "slope_cm-1_per_GPa": 2.2, "kinetic_energy_and_motion": "P 95%"}, {"frequency_cm-1": 371, "symmetry": "Au", "allowed_in": "neither Raman nor infrared", "gruneisen_parameter": 2.05, "slope_cm-1_per_GPa": 2.7, "kinetic_energy_and_motion": "P 89%; stretches Ru–P"}, {"frequency_cm-1": 374, "symmetry": "B2u", "allowed_in": "infrared", "gruneisen_parameter": 2.05, "slope_cm-1_per_GPa": 2.7, "kinetic_energy_and_motion": "P 88%; stretches Ru–P"}, {"frequency_cm-1": 380, "symmetry": "B1u", "allowed_in": "infrared", "gruneisen_parameter": 2.1, "slope_cm-1_per_GPa": 2.8, "kinetic_energy_and_motion": "P 87%; stretches Ru–P"}, {"frequency_cm-1": 382, "symmetry": "B3g", "allowed_in": "Raman", "gruneisen_parameter": 2.02, "slope_cm-1_per_GPa": 2.7, "kinetic_energy_and_motion": "P 87%; stretches Ru–P"}, {"frequency_cm-1": 386, "symmetry": "B1g", "allowed_in": "Raman", "gruneisen_parameter": 2.02, "slope_cm-1_per_GPa": 2.8, "kinetic_energy_and_motion": "P 84%; stretches Ru–P"}, {"frequency_cm-1": 387, "symmetry": "Ag", "allowed_in": "Raman", "gruneisen_parameter": 2.09, "slope_cm-1_per_GPa": 2.9, "kinetic_energy_and_motion": "P 89%; stretches Ru–P"}, {"frequency_cm-1": 388, "symmetry": "B3u", "allowed_in": "infrared", "gruneisen_parameter": 1.94, "slope_cm-1_per_GPa": 2.6, "kinetic_energy_and_motion": "P 96%; stretches Ru–P"}, {"frequency_cm-1": 426, "symmetry": "B2g", "allowed_in": "Raman", "gruneisen_parameter": 1.72, "slope_cm-1_per_GPa": 2.6, "kinetic_energy_and_motion": "P 94%; stretches Ru–P"}], "bulk_modulus_GPa": 284, "percent_change_of_axes_for_1_percent_of_volume": {"a": 0.35, "b": 0.35, "c": 0.29}}, "ground_state": {"method": "r²SCAN", "program": "dft", "energy_above_hull_meV_per_atom": 0, "magnetic_order": "none"}, "notes_on_the_results": {"notes": ["If it's really a metal, free electrons largely hide the infrared lines.", "A separate calculation of its harmonic spectrum, by frozen waves, found no imaginary mode at its own wavevectors."]}, "run_times": {"this_property": ["r²SCAN relaxation in a fixed cell, 6 runs (12 atoms, 540 k-points): from 15 s (3 steps) to 24 s (4 steps) on 16 vCPUs (AMD EPYC), summing to 1.9 min.", "r²SCAN DFPT Γ-point phonons with their ground state, 3 runs (12 atoms, 540 k-points): 16 to 17 min each on 16 vCPUs (AMD EPYC), summing to 49 min.", "Together these used 13 vCPU-hours."]}}